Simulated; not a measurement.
{"formula": "CsMgScF6", "space_group": "Imma", "property": "band gap under pressure", "method": {"name": "r²SCAN, from cells of slightly less and more volume with the shape and atoms relaxed, at 0 K", "program": "dft", "known_error": "In our tests of r²SCAN on nine mostly stiff crystals without moments, the gap's dE/d ln V was on average 1.0 eV from the measured one and its dE/dP 7 meV per GPa, though a soft crystal's error per GPa can be many times that."}, "notes": ["The remaining notes are on the crystal's structure and ground state.", "The gap of a halide in r²SCAN is typically 25 to 35% too narrow, by our tests."], "caution": "Some of these results are doubtful; see the notes after them.", "values": {"gap_slope_with_pressure_meV_per_GPa": null, "gap_slope_with_log_volume_eV": null, "least_direct_gap_slope_with_log_volume_eV": -1.72, "hydrostatic_bulk_modulus_GPa": 50.3}, "structure": {"cell": {"a": 7.356, "b": 7.588, "c": 10.542}, "sites": [["Cs", "4e", 0, 0.25, 0.5997], ["Mg", "4c", 0.25, 0.25, 0.25], ["Sc", "4a", 0, 0, 0], ["F", "4e", 0, 0.25, 0.3087], ["F", "4e", 0, 0.25, 0.9268], ["F", "16j", 0.1971, 0.0629, 0.1218]], "relaxed_in": "r²SCAN", "starting_structure": "a calculated one from the Alexandria database"}, "ground_state": {"method": "r²SCAN", "program": "dft", "energy_above_hull_meV_per_atom": 0, "band_gap_eV": 6.87, "magnetic_order": "none"}, "notes_on_the_results": {"notes": ["With 2% less and more volume (steps of 0.02 in ln V), and the shape and atoms relaxed, the pressure changes by +1.05 and −0.96 GPa, which is a bulk modulus of 50.3 GPa. Each 1% of volume changes a by 0.28%, b by 0.35% and c by 0.38%.", "The r²SCAN gap changes by +10 meV when squeezed and by −32 meV when stretched. Those make no single slope, as the bottom of the conduction bands moves to another k-point when squeezed. The squeezed side alone gives a dE/d ln V of −0.48 eV and the stretched side −1.62, and neither counts as a result.", "The least direct gap changes by +37 meV when squeezed and by −32 meV when stretched, so its dE/d ln V is −1.72 eV and its dE/dP is 34.3 meV per GPa."]}, "run_times": {"this_property": ["r²SCAN relaxation in a fixed cell, 6 runs (18 atoms, 5×5×5 k-mesh): from 8 s (1 step) to 21 s (4 steps) on 16 vCPUs (Intel Xeon), summing to 83 s.", "r²SCAN single point with band energies, 3 runs (18 atoms): from 13 s to 18 s (both of those: 3×3×3 k-mesh, bands at 20 k-points) on 4 vCPUs (Intel Xeon), summing to 46 s.", "Together these used 25 vCPU-minutes."]}}